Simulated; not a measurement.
{"material": "amorphous SiO₂/largely crystalline HfO₂ with an oxide layer of 50% Mg and 50% Sr", "family": "dipole layers between amorphous silica and largely crystalline hafnia", "design": {"dopant": "Mg", "codopant": "Sr", "share": 50}, "added_cations_1e14_per_cm2": {"Mg": 3.63, "Sr": 3.63}, "method": "Learned potentials made this structure. NEP89 quenched the two films, and PET-MAD relaxed them, and then, with every mass set to 25 u, melted the middle of the stack at 5000 K, held it at 3200 K for 4.5 ps, cooled it to 1400 K in 9 ps and then to 100 K, and relaxed it. r²SCAN at 500 eV (PAW, Γ point, dipole correction) then relaxed it for up to 12 steps, towards 0.12 eV/Å. Atoms tagged 0 stayed where the potentials put them, and those tagged 2 moved as one body. The undoped stacks' and crystalline oxides' values were calculated beforehand in the DFT code, with the same PAW files. A threshold shift is the vacuum step of a blank, which is the same stack with a layer of HfO₂, less this stack's.", "check_against_measurements": "This method missed its check: for six elements, differences between mean shifts were 0.32 V off, where 0.25 was allowed and predicting no change gives 0.44. That supports a large change's direction, and not its size. The other quantities are unchecked. Measured with Sr alone, in other stacks: the most negative of five caps of unknown dose (Kirsch et al., Applied Physics Letters, 2008), whose shifts were 0.25 to 0.6 V in size (Sivasubramani et al., VLSI Symposium 2007).", "limits": "There is no silicon channel, gate metal or fixed charge, and the layer was put at the interface by hand. The potentials have no explicit long-range electrostatics. PET-MAD's energies favour large dipoles more than r²SCAN's do, so it probably exaggerates differences between layers. The slab's free faces can set its gap. The melt's height is fixed by an assumed volume for each oxide, which the added thickness mostly repeats.", "note": "This is one small glass. Its step scatters from glass to glass by 0.6 to 1.2 V, depending on the layer, so only the mean of many is a prediction. A state's shares are as the DFT code divides it among the atoms, and another division would give other shares.", "zero_of_the_shifts": "The blank only adds HfO₂ to HfO₂, which should shift nothing, yet its vacuum step lies 0.26 ± 0.05 V from that of the stack with no layer, for an unknown cause. So the zero of these shifts is unsure by about that much, and those from the blank were mostly more negative than the measured ones.", "threshold_shift_of_all_cells_V": {"mean": -0.717, "standard_error": 0.08, "cells": 128, "mean_from_the_stack_with_no_layer": -0.452}, "r2SCAN": {"vacuum_step_hafnia_less_silica_eV": -1.166, "slab_gap_eV": 4.084, "highest_filled_state_shares": {"O": 0.95, "Si": 0.0, "Hf": 0.04, "Sr": 0.01, "Mg": 0.01}, "lowest_empty_state_shares": {"O": 0.41, "Si": 0.0, "Hf": 0.59, "Sr": 0.0, "Mg": 0.0}, "threshold_shift_V": -0.378, "largest_force_left_eV_per_angstrom": 0.106, "dopants": {"Mg": {"effective_coordination_number": 4.34, "oxygen_bond_angstrom": 2.008, "share_of_its_oxygens_on_Si": 0.38, "share_of_its_oxygens_on_Hf": 0.62}, "Sr": {"effective_coordination_number": 4.96, "oxygen_bond_angstrom": 2.514, "share_of_its_oxygens_on_Si": 0.56, "share_of_its_oxygens_on_Hf": 0.56}}, "Si_O_Si_bridges": 43, "oxygens_on_one_Si": 10, "O_O_bonds": 0}, "structure_from_the_learned_potentials": {"cell_angstrom": [10.5, 10.5, 29.0], "elements": "O Si Si Si O O O Si O O O O O O O Si O O Si Si O O Si O O Si O O Si O Si O Si O Si O O O Si O O O O O Si Si O O O Si O O O O Si O O Si O O O O O Si O Si O Si Si Si O O O O O Hf O Hf O O Hf Hf Hf Hf Hf O O O Hf O O O O Hf O Hf O O O O O O O O O O O O O Hf O Hf Hf O Hf Hf O O O O Hf Hf O O O Hf O O Hf O Hf Hf Hf O O O Hf O O O O Hf O O Sr O Sr O O Mg O Sr Mg Mg Sr O O Mg O O", "tags": "1110101001101010110001001000111010000111111011110110101010000101001110101111211111112121212222212212122212221221222111112111222111222211221221211111111111111111", "positions_angstrom": [[0.406, 8.929, 15.411], [6.527, 9.894, 10.474], [1.804, 7.127, 12.093], [6.634, 8.382, 7.686], [3.292, 1.784, 14.252], [3.826, 2.789, 9.001], [1.774, 7.678, 13.635], [9.465, 2.589, 8.454], [0.504, 2.255, 7.99], [9.821, 6.992, 14.077], [0.701, 7.589, 11.024], [0.215, 10.23, 7.948], [5.018, 9.479, 10.827], [9.564, 5.928, 6.267], [5.338, 1.593, 12.627], [0.152, 10.073, 6.312], [0.37, 3.052, 11.912], [6.702, 3.453, 11.293], [8.408, 1.641, 6.017], [4.251, 2.934, 7.462], [5.741, 6.997, 7.688], [3.37, 10.24, 12.679], [5.97, 5.375, 7.609], [7.142, 5.053, 6.545], [6.321, 5.904, 11.636], [5.689, 0.572, 6.279], [8.088, 7.968, 7.143], [10.138, 7.206, 8.577], [10.449, 1.674, 11.102], [1.636, 5.467, 12.291], [5.975, 4.775, 10.612], [8.391, 1.663, 7.652], [3.315, 3.378, 10.385], [6.766, 9.087, 9.128], [2.854, 0.858, 6.325], [1.548, 0.157, 5.653], [4.211, 0.313, 5.609], [1.129, 0.982, 10.192], [9.912, 6.927, 10.194], [7.793, 1.632, 12.719], [4.378, 4.5, 10.823], [7.541, 9.656, 11.814], [1.892, 4.07, 10.1], [4.683, 4.481, 7.162], [0.686, 7.446, 14.835], [4.215, 8.918, 12.112], [7.202, 6.85, 14.023], [9.328, 2.199, 10.031], [3.076, 2.492, 6.4], [6.593, 1.91, 11.658], [10.123, 5.301, 10.539], [6.43, 4.784, 9.045], [8.552, 7.416, 10.775], [9.149, 4.119, 8.057], [8.5, 6.562, 14.926], [2.651, 0.53, 7.935], [3.223, 7.731, 11.604], [9.586, 7.378, 7.044], [9.504, 0.503, 5.619], [8.792, 3.213, 5.618], [6.974, 1.133, 5.428], [3.14, 2.275, 11.572], [6.045, 9.573, 6.774], [3.732, 1.354, 12.783], [5.433, 1.809, 7.316], [8.686, 4.574, 6.564], [9.938, 0.498, 12.113], [8.495, 0.148, 12.821], [0.811, 4.488, 11.225], [1.196, 0.878, 8.569], [6.608, 1.006, 10.324], [10.424, 8.464, 6.146], [8.57, 0.176, 19.723], [2.945, 1.094, 17.615], [3.332, 3.877, 17.484], [8.243, 6.841, 18.276], [10.092, 1.391, 21.756], [3.117, 4.311, 19.405], [4.385, 2.32, 19.902], [8.367, 5.423, 19.779], [4.99, 5.184, 17.152], [10.095, 4.366, 19.518], [10.284, 9.583, 19.524], [6.933, 9.57, 19.33], [6.592, 5.17, 23.145], [1.406, 5.393, 19.512], [4.843, 9.122, 23.509], [5.055, 4.865, 19.369], [4.843, 7.754, 22.039], [0.996, 2.998, 16.044], [3.088, 3.92, 21.559], [6.592, 6.638, 21.75], [10.095, 3.92, 21.562], [10.091, 5.169, 23.148], [3.09, 1.391, 21.754], [9.138, 9.602, 16.307], [4.839, 3.873, 23.51], [1.344, 9.119, 23.511], [9.914, 8.416, 17.89], [10.091, 6.639, 21.754], [7.528, 10.234, 17.41], [1.344, 3.872, 23.522], [1.341, 1.062, 23.571], [8.342, 1.065, 23.57], [5.142, 4.044, 15.514], [8.338, 6.317, 23.568], [6.599, 3.918, 21.562], [4.843, 1.063, 23.563], [6.345, 7.874, 18.392], [4.842, 2.504, 22.038], [6.599, 9.167, 21.556], [1.067, 1.98, 17.722], [1.341, 7.754, 22.036], [1.341, 6.315, 23.569], [8.342, 7.756, 22.037], [1.388, 7.019, 18.137], [8.65, 4.995, 15.244], [9.819, 3.159, 17.945], [8.533, 10.108, 14.328], [3.414, 6.435, 18.242], [10.092, 10.416, 23.142], [3.317, 0.652, 19.552], [1.468, 2.862, 19.642], [10.166, 0.545, 17.344], [3.094, 6.64, 21.754], [6.594, 10.419, 23.141], [10.094, 9.168, 21.555], [1.108, 7.983, 19.895], [6.874, 4.016, 19.364], [8.357, 8.106, 19.916], [1.341, 2.506, 22.045], [8.344, 2.508, 22.043], [3.091, 10.415, 23.141], [8.347, 3.874, 23.52], [1.182, 6.33, 15.907], [8.263, 7.596, 16.188], [3.091, 5.168, 23.146], [6.595, 1.39, 21.751], [4.822, 9.519, 16.032], [4.844, 6.316, 23.572], [8.345, 9.122, 23.512], [4.384, 8.301, 17.566], [3.091, 9.167, 21.554], [4.824, 9.873, 19.108], [2.516, 10.127, 15.345], [1.333, 0.306, 19.568], [5.204, 1.581, 16.56], [10.038, 5.804, 17.898], [5.308, 8.404, 13.129], [5.815, 8.098, 14.929], [6.968, 5.309, 17.663], [2.69, 4.09, 14.905], [10.131, 4.433, 16.394], [8.458, 1.634, 18.356], [6.709, 4.426, 13.769], [8.474, 2.849, 20.03], [4.897, 6.88, 16.132], [7.196, 7.509, 12.145], [2.432, 8.667, 17.429], [6.734, 2.555, 18.045]]}, "structure_after_r2SCAN": {"cell_angstrom": [10.5, 10.5, 29.0], "elements": "O Si Si Si O O O Si O O O O O O O Si O O Si Si O O Si O O Si O O Si O Si O Si O Si O O O Si O O O O O Si Si O O O Si O O O O Si O O Si O O O O O Si O Si O Si Si Si O O O O O Hf O Hf O O Hf Hf Hf Hf Hf O O O Hf O O O O Hf O Hf O O O O O O O O O O O O O Hf O Hf Hf O Hf Hf O O O O Hf Hf O O O Hf O O Hf O Hf Hf Hf O O O Hf O O O O Hf O O Sr O Sr O O Mg O Sr Mg Mg Sr O O Mg O O", "tags": "1110101001101010110001001000111010000111111011110110101010000101001110101111211111112121212222212212122212221221222111112111222111222211221221211111111111111111", "positions_angstrom": [[0.349, 9.158, 15.188], [6.468, 10.064, 10.347], [1.825, 7.238, 11.969], [6.634, 8.382, 7.686], [3.322, 1.958, 14.166], [3.826, 2.789, 9.001], [1.788, 7.816, 13.49], [9.465, 2.589, 8.454], [0.504, 2.255, 7.99], [9.792, 7.206, 13.873], [0.675, 7.664, 10.947], [0.215, 10.23, 7.948], [4.923, 9.741, 10.658], [9.564, 5.928, 6.267], [5.342, 1.57, 12.525], [0.152, 10.073, 6.312], [0.393, 3.127, 11.887], [6.551, 3.583, 11.308], [8.408, 1.641, 6.017], [4.251, 2.934, 7.462], [5.741, 6.997, 7.688], [3.286, 10.391, 12.562], [5.97, 5.375, 7.609], [7.142, 5.053, 6.545], [6.234, 6.062, 11.542], [5.689, 0.572, 6.279], [8.088, 7.968, 7.143], [10.138, 7.206, 8.577], [10.476, 1.739, 11.089], [1.685, 5.566, 12.181], [5.888, 4.9, 10.571], [8.391, 1.663, 7.652], [3.269, 3.499, 10.308], [6.766, 9.087, 9.128], [2.854, 0.858, 6.325], [1.548, 0.157, 5.653], [4.211, 0.313, 5.609], [1.151, 1.024, 10.188], [9.877, 6.98, 10.184], [7.811, 1.772, 12.561], [4.274, 4.699, 10.668], [7.496, 9.813, 11.661], [1.819, 4.124, 9.994], [4.683, 4.481, 7.162], [0.645, 7.669, 14.649], [4.154, 9.111, 11.938], [7.152, 7.062, 13.871], [9.337, 2.242, 10.032], [3.076, 2.492, 6.4], [6.559, 2.014, 11.56], [10.067, 5.363, 10.571], [6.43, 4.784, 9.045], [8.521, 7.501, 10.732], [9.149, 4.119, 8.057], [8.472, 6.796, 14.738], [2.651, 0.53, 7.935], [3.202, 7.891, 11.427], [9.586, 7.378, 7.044], [9.504, 0.503, 5.619], [8.792, 3.213, 5.618], [6.974, 1.133, 5.428], [3.143, 2.462, 11.548], [6.045, 9.573, 6.774], [3.729, 1.478, 12.706], [5.433, 1.809, 7.316], [8.686, 4.574, 6.564], [9.944, 0.564, 12.081], [8.45, 0.263, 12.685], [0.804, 4.564, 11.175], [1.196, 0.878, 8.569], [6.597, 1.174, 10.177], [10.424, 8.464, 6.146], [8.484, 0.468, 19.499], [2.866, 1.368, 17.435], [3.259, 4.16, 17.26], [8.174, 7.1, 18.081], [10.006, 1.71, 21.531], [3.049, 4.588, 19.182], [4.283, 2.602, 19.672], [8.292, 5.706, 19.573], [4.925, 5.457, 16.937], [10.037, 4.649, 19.299], [10.204, 9.872, 19.308], [6.855, 9.848, 19.107], [6.506, 5.489, 22.919], [1.347, 5.69, 19.313], [4.757, 9.441, 23.284], [4.982, 5.143, 19.148], [4.757, 8.073, 21.813], [0.947, 3.229, 15.836], [3.001, 4.239, 21.333], [6.505, 6.957, 21.525], [10.009, 4.239, 21.336], [10.005, 5.488, 22.922], [3.003, 1.71, 21.528], [9.079, 9.827, 16.134], [4.753, 4.192, 23.284], [1.258, 9.438, 23.285], [9.864, 8.671, 17.69], [10.004, 6.958, 21.529], [7.467, 10.477, 17.188], [1.258, 4.191, 23.296], [1.255, 1.381, 23.346], [8.255, 1.384, 23.345], [5.077, 4.301, 15.31], [8.252, 6.636, 23.343], [6.512, 4.237, 21.336], [4.756, 1.382, 23.338], [6.275, 8.145, 18.173], [4.756, 2.823, 21.812], [6.513, 9.486, 21.33], [0.983, 2.242, 17.537], [1.255, 8.073, 21.811], [1.254, 6.634, 23.343], [8.256, 8.075, 21.811], [1.32, 7.297, 17.948], [8.634, 5.231, 15.063], [9.754, 3.425, 17.735], [8.408, 10.218, 14.178], [3.348, 6.713, 18.024], [10.006, 10.735, 22.916], [3.23, 0.907, 19.363], [1.366, 3.168, 19.44], [10.118, 0.792, 17.117], [3.007, 6.959, 21.529], [6.508, 10.738, 22.915], [10.008, 9.487, 21.329], [1.034, 8.292, 19.687], [6.806, 4.302, 19.135], [8.284, 8.408, 19.69], [1.255, 2.826, 21.82], [8.258, 2.827, 21.818], [3.005, 10.734, 22.915], [8.261, 4.193, 23.295], [1.116, 6.577, 15.751], [8.249, 7.818, 16.001], [3.004, 5.487, 22.92], [6.509, 1.709, 21.526], [4.735, 9.772, 15.823], [4.757, 6.635, 23.346], [8.259, 9.441, 23.286], [4.318, 8.566, 17.358], [3.005, 9.486, 21.328], [4.745, 10.14, 18.903], [2.412, 10.395, 15.244], [1.235, 0.618, 19.36], [5.08, 1.867, 16.358], [9.974, 6.068, 17.704], [5.29, 8.596, 12.908], [5.762, 8.367, 14.734], [6.903, 5.58, 17.444], [2.655, 4.306, 14.707], [10.116, 4.694, 16.197], [8.37, 1.916, 18.134], [6.721, 4.626, 13.665], [8.391, 3.138, 19.803], [4.837, 7.146, 15.924], [7.103, 7.684, 12.004], [2.361, 8.955, 17.255], [6.655, 2.844, 17.807]]}, "run_times": ["melt and quench of 2 cells with the learned potential PET-MAD, 64 runs (160 atoms): 1,977 to 6,755 s each on 4 vCPUs (AMD EPYC, Intel Xeon).", "r²SCAN relaxation, 128 runs (160 atoms): 87 to 1,146 s each on 16 vCPUs (AMD EPYC, Intel Xeon).", "HSE06 single point, 4 runs (160 atoms): 406 to 487 s each on 16 vCPUs (AMD EPYC)."]}